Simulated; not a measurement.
{"formula": "CaCuO2", "space_group": "P2_1/m", "property": "electric field gradients and quadrupole couplings", "method": {"name": "r²SCAN+U (U = 3 eV on Cu)", "program": "dft", "known_error": "In our tests on 74 crystals, none a known magnet or with a U, 83 quadrupole couplings lay typically 10% from the measured ones, but small ones can be far off, and in four salts with nearly degenerate d orbitals Fe's Mössbauer splittings were mostly 1.6 to 3 times too large."}, "notes": ["The gradients are for atoms at rest. Vzz is the tensor's principal value of largest size. A coupling is the size of eQVzz/h, for the isotope's tabulated quadrupole moment Q (Stone, IAEA, INDC(NDS)-0833, 2021). A site's number counts its element's sites in the structure's order.", "The gradients are those of the magnetic state, whose order, uneven filling of the orbitals or slight distortion can give a site a gradient or an asymmetry that the structure's symmetry forbids. Where it makes a site's atoms differ, the largest is given. An NQR line leaves out the hyperfine field of that order, which would split it.", "The remaining notes are on the crystal's structure and ground state.", "In our tests on ten oxides and oxychlorides of divalent Cu, the gap in r²SCAN with a U missed measured ones by 0.4 eV on average, and was from 1.0 too narrow to 0.4 too wide.", "r²SCAN+U can choose the wrong magnetic order, or give one to a crystal that really has none."], "caution": "The crystal's structure or ground state is in some doubt; see the notes after the results.", "structure": {"cell": {"a": 3.441, "b": 4.442, "c": 6.608, "beta": 103.06}, "sites": [["Ca", "2e", 0.2444, 0.25, 0.3591], ["Cu", "2e", 0.2781, 0.25, 0.869], ["O", "2e", 0.6642, 0.25, 0.1185], ["O", "2e", 0.8592, 0.25, 0.6265]], "relaxed_in": "r²SCAN+U (U = 3 eV on Cu)", "starting_structure": "a calculated one from the Open Quantum Materials Database"}, "values": {"sites": {"Ca": {"Vzz_1e21_V_per_m2": -3.07, "asymmetry": 0.28, "isotope": "43Ca", "quadrupole_coupling_size_MHz": 3.03, "highest_NQR_line_MHz": 0.644}, "Cu": {"Vzz_1e21_V_per_m2": -10.1, "asymmetry": 0.36, "Vzz_axis": "at 89° to its shortest bond (to O)", "isotope": "63Cu", "quadrupole_coupling_size_MHz": 53.7, "highest_NQR_line_MHz": 27.4}, "O1": {"Vzz_1e21_V_per_m2": -7.14, "asymmetry": 0.8, "isotope": "17O", "quadrupole_coupling_size_MHz": 4.42, "highest_NQR_line_MHz": 1.21}, "O2": {"Vzz_1e21_V_per_m2": 7.18, "asymmetry": 0.62, "isotope": "17O", "quadrupole_coupling_size_MHz": 4.44, "highest_NQR_line_MHz": 1.25}}}, "ground_state": {"method": "r²SCAN+U", "program": "dft", "energy_above_hull_meV_per_atom": 83, "magnetic_order": "antiferromagnetic"}, "notes_on_the_results": {"notes": ["By Löwdin's projections, Cu's d orbitals hold 9.32 electrons, and dxy + dx²−y² − (dxz + dyz)/2 − dz² is −0.56, with z along the axis of Vzz. These counts move charge from anions to cations, so they compare only between sites with like neighbours, and to about 0.03 electron. A positive imbalance makes Vzz more positive, but uneven p orbitals, which aren't counted, often outweigh it.", "The remaining notes are on the crystal's structure and ground state.", "Another structure of this formula, one from the Materials Project in space group P4/mmm, lies 71 meV per atom below the crystal.", "In its magnetic order, a distortion strains the crystal by up to 0.2% and shifts atoms by up to 0.03 Å, which is averaged out in the structure that is given.", "The electrons with a U may settle in several states, and this is the lowest that a search found in this cell."]}, "run_times": {"this_property": ["r²SCAN+U single point with electric field gradients (16 atoms, 240 k-points, spin-polarised): 25 s on 16 vCPUs (AMD EPYC).", "r²SCAN+U single point (16 atoms, 240 k-points, spin-polarised): 37 s on 16 vCPUs (AMD EPYC).", "Together these used 17 vCPU-minutes."]}}